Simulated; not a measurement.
{"formula": "Mg7Au2Sn", "space_group": "I4/mmm", "property": "orbital make-up of the electronic states", "method": {"name": "r²SCAN, with Löwdin's projections of the states", "program": "our DFT code", "known_error": "In our tests on 61 crystals, our DFT code and VASP agreed within 0.05 eV on a centre and 1 point on a share nine times in ten, but another choice of orbitals often changes a share by 10 to 60% of itself, and typically moves a centre by 0.1 eV, or by 0.3 for an early metal's d and 0.7 for a metal's p."}, "notes": ["Our DFT code projects the states on free atoms' orbitals, made orthogonal by Löwdin's method, and our own script averages over energy, so counts and shares are approximate.", "A shell's centre is the mean energy of the middle 80% of its filled states, over all its element's atoms, and its marks are the means around their 10% and 90% points. Its count includes its share of the bonds, so a formally empty shell has one too.", "Energies are from the Fermi level, and states are counted down to −12 eV, or −17 for Sn 5s and Sn 5p. A shell may have gaps between its marks, so its centre is a mean and needn't be a level. Weight in a distant band can pull a mark far out, and the centre too.", "Densities of states are of both spins, and are converged to about 5%, except beside narrow peaks and in dips. Those at the Fermi level are averaged over about 0.1 eV, so beside a steep edge they take in its tail.", "These states are calculated without spin–orbit coupling, which would split Au 5d and Sn 5p."], "caution": "Some of these results are doubtful; see the notes after them.", "values": {"filled_shells": {"Au 5d": {"electrons_per_atom": 9.8, "centre_eV": -5.25, "lower_mark_eV": -5.6, "upper_mark_eV": -4.9}, "Sn 5s": {"electrons_per_atom": 1.8, "centre_eV": -7.6, "lower_mark_eV": -9.0, "upper_mark_eV": -3.2}, "Sn 5p": {"electrons_per_atom": 4.3, "centre_eV": -2.7, "lower_mark_eV": -5.0, "upper_mark_eV": -0.8}}, "states_at_the_fermi_level_per_eV_per_atom": 0.31, "mean_states_per_eV_per_atom_in_ranges_from_the_fermi_level": {"−1.5 to 0 eV": 0.35, "−0.3 to 0 eV": 0.31, "0 to 0.3 eV": 0.31, "0 to 1.5 eV": 0.32}, "shares_at_the_fermi_level_percent": {"Sn 5p": 12, "Au 5d": 2, "Sn 5s": 1, "the rest": 84}, "states_at_the_fermi_level_per_eV_per_atom_of_its_element": {"Au 5d": 0.027, "Sn 5s": 0.046, "Sn 5p": 0.38}}, "structure": {"cell": {"a": 4.562, "c": 20.881}, "sites": [["Mg", "2a", 0, 0, 0], ["Mg", "4d", 0, 0.5, 0.25], ["Mg", "8g", 0, 0.5, 0.1022], ["Au", "4e", 0, 0, 0.1709], ["Sn", "2b", 0, 0, 0.5]], "relaxed_in": "r²SCAN", "starting_structure": "a calculated one from the Alexandria database"}, "ground_state": {"method": "r²SCAN", "program": "our DFT code", "energy_above_hull_meV_per_atom": 40, "magnetic_order": "none"}, "notes_on_the_results": {"notes": ["Within 1.5 eV of the Fermi level the density of states, per eV and atom and averaged over about 0.1 eV, is highest (0.39) at −1.05 eV. Within 1.5 eV of the Fermi level it is lowest (0.26) at +0.65 eV.", "The rest of the states lies in shells that aren't named, such as most elements' outer s, or in no orbital, as between the atoms. At the Fermi level it is so large that the named shells are a poor description. Most metals' empty p shells aren't projected on, so their neighbours' counts and shares take in part of that weight."]}, "run_times": {"this_property": ["Our DFT code, r²SCAN single point with density of states (10 atoms, 8×8×8 k-mesh, 15×15×15 k-mesh for the density of states): 29 s on 16 vCPUs (AMD EPYC)."]}}